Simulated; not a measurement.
{"formula": "AgBiSe2", "space_group": "R-3m", "property": "point defect", "of": {"defect": "interstitial H"}, "method": {"name": "HSE06 supercell at one k-point, with the atoms held where r²SCAN left them after a search in PBEsol, and corrected for its size", "program": "VASP 6.6.1, with our DFT code for the band gap and the permittivities, and pydefect 0.10.1 for the correction", "known_error": "Hydrogen's levels were 0.09 eV from measured ones on average in eight semiconductors."}, "notes": ["Charges from +1 to −1 were calculated, in a supercell of 48 atoms whose images lie 10.9 Å apart. There, at one mean-value k-point, away from Γ, VASP relaxed eleven defect structures with PBEsol, and then, with r²SCAN, the best at each charge that the defect held. A relaxation stops, often at its first step in the second functional, once it is predicted to gain under 4 meV more in the first or 8 meV in the second, and that gain is counted. One that runs out of steps may have up to 50 meV left. The size correction (after Kumagai and Oba) uses a static permittivity of 41 to 105 by axis.", "Only its likeliest places were calculated, so a lower one may have been missed. Only the nearest neighbours are listed, so longer bonds may be left out.", "A shallow level's depth isn't the hybrid's own, since the model takes its mass and permittivity from the study in r²SCAN.", "The remaining notes are on the crystal's structure and ground state.", "A measured crystal that otherwise matches it is reported with a distortion to a lower symmetry, which the calculated one lacks.", "r²SCAN puts Cu's and Ag's filled d levels too high, so such a compound's gap is typically 0.6 to 1.1 eV too narrow, and can close.", "With spin–orbit coupling a gap in r²SCAN is usually too narrow, so it needn't be nearer the real one than the gap without."], "caution": "Some of these results are doubtful; see the notes after them.", "values": {"host_band_gap_eV": 0.72, "stable_charges": [1, 0], "transition_levels": [{"charges": "+1/0", "above_valence_band_eV": 0.72, "below_conduction_band_eV": 0.0, "kind": "shallow donor"}]}, "structure": {"cell": {"a": 4.171, "c": 19.801}, "sites": [["Ag", "3a", 0, 0, 0], ["Bi", "3b", 0, 0, 0.5], ["Se", "6c", 0, 0, 0.2538]], "relaxed_in": "r²SCAN", "starting_structure": "a measured one from the Crystallography Open Database"}, "ground_state": {"method": "r²SCAN", "program": "our DFT code", "energy_above_hull_meV_per_atom": 0, "magnetic_order": "none"}, "notes_on_the_results": {"notes": ["VASP then ran HSE06 on three of the defect's structures and on the perfect cell, with the atoms held. Those are the states that were stable in r²SCAN or might become so, and the hybrid hasn't tested any other charge. The valence-band top is the perfect cell's highest level, moved by r²SCAN's step from its k-point to the true top, and the gap of 0.7 eV is HSE06's by our DFT code. These values leave out spin–orbit coupling, which narrows the ground state's gap by 0.28 eV.", "As the Fermi level rises through the gap, the defect's charge goes from +1 to 0. (+1/0) is shallow: no deeper state of its electron was found, and a hydrogen-like model with a calculated band mass of 0.19 free-electron masses binds it by under 0.01 eV. No negative state was found to be stable in the gap (though the crossing (+1/−1) lies only 0.03 eV inside the conduction band).", "Counting from the valence-band top, the study from r²SCAN's energies, in the same gap, has (+1/0) shallow, under 0.01 eV from the conduction-band bottom by a hydrogen-like model.", "At a charge of +1, it has 1 Se at 1.56 Å and 1 Ag at 1.83 Å.", "In HSE06 some of the charge is in a band at a charge of 0, so that state is left out.", "At a charge of +1, HSE06 leaves a force of 0.8 eV/Å, net of any in the perfect cell, on an atom, so that state might gain up to some tenths of an eV by relaxing.", "These further numbers aren't settled. A state at a charge of 0 isn't counted, since some of the charge is in a band. If it is counted, then by HSE06's own states, at +1, 0 and −1, (+1/0) lies 0.17 eV inside the conduction band. The energy of so spread an electron depends on the cell. At its one k-point, the perfect crystal's lowest empty level lies 0.40 eV above the conduction-band bottom, and the electron gains up to 0.11 eV by exchange with itself.", "The remaining notes are on the crystal's structure and ground state.", "The crystal's relaxation began in space group P-3m1 with 12 atoms in the primitive cell, and ended within 0.03 Å of the higher symmetry of space group R-3m.", "Learned potentials relaxed some other structures of this formula and put them higher, and DFT didn't calculate them, so one may still be lower."]}, "run_times": {"this_property": ["Our DFT code, HSE06 single point with band energies (4 atoms, 196 k-points, bands at 7 k-points): 80 s on 16 vCPUs (AMD EPYC).", "Our DFT code, HSE06 single point (4 atoms, 196 k-points): 23 s on 16 vCPUs (AMD EPYC).", "Our DFT code, r²SCAN single point with band energies (4 atoms, 196 k-points, bands at 4 k-points): 7 s on 4 vCPUs (AMD EPYC).", "Our DFT code, r²SCAN DFPT Γ-point phonons, permittivity and Born charges with their ground state (4 atoms, 256 k-points, 1,372-point k-mesh for the density and further k-points of its own for the field's response): 53 s on 16 vCPUs (AMD EPYC).", "pydefect, finite-size charge corrections, 13 runs: 2 to 3 s each on 4 vCPUs, summing to 37 s.", "Its runs, timed or not, include those on the perfect crystal, and the semilocal search for the defect's structures."]}}